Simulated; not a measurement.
{"formula": "Rb2BaV3F12", "space_group": "C2/m", "property": "relaxed structure and formation energy", "method": {"name": "r²SCAN+U (U = 1 eV on V)", "program": "dft", "known_error": "On oxides and halides with a U in our tests, it missed measured formation enthalpies by 0.03 eV per atom and volumes by 1% on average. Its competing phases and elements may have used any of our builds. Put on one zero, their energies agreed within 0.13 meV per atom in nine of ten, but about one magnetic run in fifty ended in another state."}, "notes": ["A learned potential took the relaxation's first steps, and DFT finished it. No distortion of lower symmetry was looked for, except any that an order of spins or orbitals brings, so the crystal may be unstable against one.", "The hull is built from a list of measured and predicted phases of these elements, in the same method. Most of those were relaxed by a learned potential and then loosely by DFT, which in a few left the potential's cell as it was.", "The energies of the metals with a U, and of O₂, F₂ and Cl₂, each have a shift that is fitted to measured formation enthalpies.", "In our tests on fluorides of Cr and Co, the method favoured the metal's higher valence by about 0.2 eV per metal atom, which bears on the energy above the hull.", "The states at the Fermi level are averaged over about 0.1 eV.", "A label such as V1 counts that element's sites, in the structure's order.", "The formation energy is relative to bcc Rb, bcc Ba, V's fitted energy and F₂'s fitted energy.", "Our list of phases has no other structure of this formula, so none was compared.", "r²SCAN+U can choose the wrong magnetic order, or give one to a crystal that really has none.", "With a U, an order of the d orbitals can distort a crystal far more than it really does."], "caution": "Some of these results are doubtful; see the notes after them.", "values": {"formation_energy_eV_per_atom": -3.343, "energy_above_hull_meV_per_atom": 21, "band_gap_eV": 0.0, "states_at_fermi_level_per_eV_per_atom": 0.18, "unenhanced_sommerfeld_coefficient_mJ_per_K2_per_mol_of_atoms": 0.42, "density_g_per_cm3": 3.89, "volume_Å3_per_atom": 16.34, "magnetic_order": "ferromagnetic", "kind_of_order_is_decided_in_this_method": false, "net_moment_μB_per_formula_unit": 7.0, "dimensions_of_bonding": 3, "is_polar": false, "nearest_neighbours_Å": {"V–F": 1.88, "Ba–F": 2.64, "Rb–F": 2.68}, "neighbours": {"Rb": "13 F at 2.68 to 3.76 Å [1 more F at 4.11 Å]", "Ba": "10 F (4 at 2.64, 2 at 2.72 and 4 at 2.93 Å)", "V1": "6 F (2 at 1.88 and 4 at 1.97 Å) [VF₆ octahedron, angles 86 to 94°]", "V2": "6 F (4 at 1.98 and 2 at 2.06 Å) [VF₆ octahedron, angles 85 to 95°]", "F1": "1 V at 1.88 Å, 1 Rb at 2.68 Å and 1 Ba at 2.72 Å", "F2": "2 V at 1.98 Å (143° apart) and 2 Rb at 3.16 and 3.67 Å", "F3": "2 V at 1.97 and 2.06 Å (138° apart), 1 Ba at 2.93 Å and 1 Rb at 3.38 Å", "F4": "1 V at 1.98 Å, 1 Ba at 2.64 Å and 2 Rb at 2.89 and 3.04 Å"}, "shortest_distances_of_other_pairs_Å": {"Ba–V": 3.58, "V–V": 3.75, "Rb–V": 3.98}, "lowest_mixture_of_other_formulas": [{"formula": "RbV2F6", "space_group": "Pnma", "share_of_atoms": 0.5, "formation_energy_eV_per_atom": -3.162, "structure_is_by_analogy": true}, {"formula": "RbBaVF6", "space_group": "P3m1", "share_of_atoms": 0.5, "formation_energy_eV_per_atom": -3.565, "structure_is_from": "Alexandria"}], "energy_above_that_mixture_meV_per_atom": 21}, "structure": {"cell": {"a": 13.055, "b": 7.503, "c": 7.167, "beta": 123.06}, "sites": [["Rb", "4i", 0.3608, 0, 0.15], ["Ba", "2a", 0, 0, 0], ["V", "2c", 0, 0, 0.5], ["V", "4f", 0.25, 0.25, 0.5], ["F", "4i", 0.128, 0, 0.8013], ["F", "4i", 0.3042, 0, 0.5265], ["F", "8j", 0.0775, 0.183, 0.4188], ["F", "8j", 0.1796, 0.2351, 0.1764]], "relaxed_in": "r²SCAN+U (U = 1 eV on V)", "before_relaxation": {"source": "a calculated one from the Alexandria database", "space_group": "R-3m", "cell": {"a": 7.738, "c": 18.067}, "sites": [["Rb", "6c", 0, 0, 0.382], ["Ba", "3a", 0, 0, 0], ["V", "9d", 0.5, 0, 0.5], ["F", "18h", 0.1263, 0.8737, 0.1504], ["F", "18h", 0.1492, 0.8508, 0.7246]]}}, "notes_on_the_results": {"notes": ["The crystal's relaxation moved far from the starting structure.", "The crystal's relaxation began in space group R-3m with 18 atoms in the primitive cell, and didn't keep that symmetry.", "Through its 10 F, Ba shares faces with 2 V, and edges with 4 V. Through its 6 F, V1 shares faces with 2 Ba, and corners with 4 V (V–F–V 138°). Through its 6 F, V2 shares edges with 2 Ba, and corners with 4 V (V–F–V 138 to 143°). That count leaves out Rb.", "The magnetic order is undecided, since the lowest states are too close to rank with confidence.", "Occupations of the d shells' natural orbitals, out of 1 for each spin, with U = 1 eV on V: V2, majority 0.99 × 2, 0.56, 0.17, 0.13 and minority 0.15, 0.12, 0.06, 0.05, 0.04; V1, majority 0.99 × 2, 0.22, 0.18, 0.13 and minority 0.19, 0.16, 0.10, 0.08, 0.06.", "The electrons with a U may settle in several states, and this is the lowest that a search found in this cell. The orbitals with a U have less symmetry than the starting structure, and the atoms were free to follow.", "Any gap is under 0.05 eV. Its Fermi level lies about 0.3 eV above a gap of about 0.6 eV, with 1 electron between them for every 18 atoms, and about 0.3 eV below a gap of about 1.1 eV, with 2 holes between them for every 18 atoms.", "The crystal comes out as a metal with its U, which suits insulators: a U favours moments, and an order of charges or orbitals that would open a gap can be missed."]}, "run_times": {"relaxation_and_ground_state": ["The learned potential PET-OMat, first guess at the structure, which DFT may not use (18 atoms): 7 s on 4 vCPUs (Intel Xeon).", "r²SCAN+U single point, 9 runs (18 atoms): from 10 s (98 k-points, light settings) to 37 s (36 k-points, spin-polarised) on 4 vCPUs (Intel Xeon), summing to 3.2 min.", "r²SCAN+U single point, 37 runs (spin-polarised): from 6 s (18 atoms, 4×4×4 k-mesh, light settings) to 3.5 min (72 atoms, 100 k-points) on 16 vCPUs, summing to 23 min.", "r²SCAN+U search for the lowest filling of the orbitals, 3 runs (18 atoms, 2×2×2 k-mesh, spin-polarised, light settings): 26 s to 1.8 min each on 4 vCPUs (Intel Xeon), summing to 3.2 min.", "r²SCAN+U relaxation, 13 runs (spin-polarised): from 24 s (18 atoms, 5×5×5 k-mesh, 9 steps) to 18 min (72 atoms, 40 k-points, 12 steps) on 16 vCPUs, summing to 57 min.", "r²SCAN+U single point with band energies, 2 runs (18 atoms, 300 k-points, spin-polarised): 38 s (bands at 37 k-points) and 2.3 min (bands at 239 k-points) on 16 vCPUs (Intel Xeon).", "Together these used 23 vCPU-hours."]}}